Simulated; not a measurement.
{"material": "amorphous SiO₂/largely crystalline HfO₂ with an oxide layer of 75% Th and 25% Sr", "family": "dipole layers between amorphous silica and largely crystalline hafnia", "design": {"dopant": "Sr", "codopant": "Th", "share": 75}, "added_cations_1e14_per_cm2": {"Sr": 1.81, "Th": 5.44}, "method": "Learned potentials made this structure. NEP89 quenched the two films, and PET-MAD relaxed them, and then, with every mass set to 25 u, melted the middle of the stack at 5000 K, held it at 3200 K for 4.5 ps, cooled it to 1400 K in 9 ps and then to 100 K, and relaxed it. r²SCAN at 500 eV (PAW, Γ point, dipole correction) then relaxed it for up to 12 steps, towards 0.12 eV/Å. Atoms tagged 0 stayed where the potentials put them, and those tagged 2 moved as one body. The undoped stacks' and crystalline oxides' values were calculated beforehand in the DFT code, with the same PAW files. A threshold shift is the vacuum step of a blank, which is the same stack with a layer of HfO₂, less this stack's.", "check_against_measurements": "This method missed its check: for six elements, differences between mean shifts were 0.32 V off, where 0.25 was allowed and predicting no change gives 0.44. That supports a large change's direction, and not its size. The other quantities are unchecked. Measured with Sr alone, in other stacks: the most negative of five caps of unknown dose (Kirsch et al., Applied Physics Letters, 2008), whose shifts were 0.25 to 0.6 V in size (Sivasubramani et al., VLSI Symposium 2007). No measured shift was compared for Th.", "limits": "There is no silicon channel, gate metal or fixed charge, and the layer was put at the interface by hand. The potentials have no explicit long-range electrostatics. PET-MAD's energies favour large dipoles more than r²SCAN's do, so it probably exaggerates differences between layers. The slab's free faces can set its gap. The melt's height is fixed by an assumed volume for each oxide, which the added thickness mostly repeats.", "note": "This is one small glass. Its step scatters from glass to glass by 0.6 to 1.2 V, depending on the layer, so only the mean of many is a prediction. A state's shares are as the DFT code divides it among the atoms, and another division would give other shares.", "zero_of_the_shifts": "The blank only adds HfO₂ to HfO₂, which should shift nothing, yet its vacuum step lies 0.26 ± 0.05 V from that of the stack with no layer, for an unknown cause. So the zero of these shifts is unsure by about that much, and those from the blank were mostly more negative than the measured ones.", "threshold_shift_of_all_cells_V": {"mean": -0.555, "standard_error": 0.072, "cells": 128, "mean_from_the_stack_with_no_layer": -0.291}, "r2SCAN": {"vacuum_step_hafnia_less_silica_eV": -1.795, "slab_gap_eV": 3.741, "highest_filled_state_shares": {"O": 0.88, "Si": 0.01, "Hf": 0.01, "Th": 0.09, "Sr": 0.0}, "lowest_empty_state_shares": {"O": 0.39, "Si": 0.0, "Hf": 0.61, "Th": 0.0, "Sr": 0.0}, "threshold_shift_V": 0.505, "largest_force_left_eV_per_angstrom": 0.099, "dopants": {"Sr": {"effective_coordination_number": 5.72, "oxygen_bond_angstrom": 2.618, "share_of_its_oxygens_on_Si": 0.42, "share_of_its_oxygens_on_Hf": 0.42}, "Th": {"effective_coordination_number": 5.7, "oxygen_bond_angstrom": 2.337, "share_of_its_oxygens_on_Si": 0.52, "share_of_its_oxygens_on_Hf": 0.3}}, "Si_O_Si_bridges": 42, "oxygens_on_one_Si": 12, "O_O_bonds": 0}, "structure_from_the_learned_potentials": {"cell_angstrom": [10.5, 10.5, 29.0], "elements": "O O O Si O Si Si Si Si O O O Si O O Si O O Si O Si O O Si O Si O Si O Si O O O O O Si O O Si O Si O O O O O O Si O O O O O O O Si O Si Si Si Si O Si O O O O O Si O O O O Hf O Hf Hf O O O O O O O O O Hf Hf O O O Hf O Hf O O O O Hf O Hf O O O Hf O Hf Hf O O O O Hf Hf Hf O Hf Hf O Hf O O O Hf Hf Hf O O O Hf O Hf O O O O O O O O Hf O O O O Th O O O O O Th O Th O O O Th Th Sr O O Sr O Th O", "tags": "1010011110010111110000110000100011111101010100100001000111101011010101002212212212222111212111222221221121112122122111121111221212211121211112221111111111111111111111", "positions_angstrom": [[3.105, 5.68, 9.496], [8.64, 5.703, 7.3], [4.427, 0.147, 9.47], [5.654, 4.928, 6.49], [6.681, 10.021, 8.599], [5.742, 0.812, 8.841], [1.011, 3.772, 11.845], [1.054, 4.438, 14.568], [1.736, 4.913, 9.035], [6.353, 4.644, 7.936], [8.553, 8.902, 7.181], [1.264, 4.948, 12.987], [1.719, 0.686, 8.281], [0.161, 0.073, 11.516], [9.709, 4.762, 20.198], [10.08, 0.751, 10.187], [6.286, 1.89, 9.914], [2.092, 9.9, 9.114], [2.967, 1.622, 5.712], [2.766, 3.223, 5.401], [8.082, 9.222, 8.679], [2.188, 3.916, 7.77], [7.711, 7.913, 9.599], [3.266, 9.79, 10.247], [8.873, 7.211, 5.153], [7.969, 4.474, 8.147], [9.904, 9.843, 5.14], [2.728, 4.519, 6.354], [8.552, 5.757, 12.346], [0.227, 0.651, 5.682], [0.451, 7.987, 6.522], [4.494, 1.259, 5.218], [7.283, 3.53, 11.783], [9.284, 9.972, 9.465], [8.369, 4.598, 9.705], [3.577, 7.165, 9.042], [0.799, 1.522, 9.413], [6.443, 5.922, 10.829], [8.563, 2.838, 5.759], [3.043, 10.332, 11.712], [8.208, 5.837, 5.729], [8.8, 1.711, 10.494], [2.876, 1.287, 7.306], [6.973, 1.055, 12.337], [8.455, 3.114, 7.372], [5.592, 3.574, 5.624], [9.962, 4.722, 14.957], [9.53, 8.482, 5.968], [0.432, 0.506, 7.297], [6.58, 5.996, 5.682], [1.726, 0.815, 5.019], [3.343, 8.169, 10.286], [4.114, 5.325, 6.616], [0.811, 6.047, 8.308], [7.326, 1.817, 5.343], [6.263, 7.379, 10.172], [4.621, 1.98, 13.764], [5.855, 0.973, 13.57], [5.516, 8.366, 12.994], [1.43, 6.865, 7.056], [7.355, 2.069, 11.093], [1.761, 5.754, 5.905], [7.74, 4.996, 11.19], [0.933, 4.358, 10.308], [8.563, 4.352, 5.073], [5.211, 7.266, 8.93], [5.712, 1.647, 7.457], [4.187, 7.607, 13.414], [5.797, 2.002, 5.886], [5.886, 8.433, 11.381], [2.737, 7.598, 7.687], [9.898, 2.016, 5.378], [8.323, 3.008, 22.167], [9.797, 10.007, 23.552], [1.11, 2.81, 14.75], [9.799, 3.007, 23.552], [1.96, 8.257, 22.449], [6.632, 8.262, 20.162], [0.593, 4.755, 23.919], [3.073, 6.507, 22.164], [1.598, 10.17, 18.172], [5.794, 6.509, 21.97], [8.652, 1.258, 23.98], [3.4, 4.757, 23.978], [8.321, 6.51, 22.168], [2.031, 5.415, 15.378], [5.781, 2.971, 19.886], [2.593, 8.223, 18.044], [0.592, 8.258, 23.922], [1.082, 8.13, 16.61], [5.793, 10.007, 21.971], [5.685, 10.158, 19.834], [4.507, 4.536, 19.852], [0.308, 6.522, 19.849], [0.546, 3.006, 21.964], [5.841, 1.257, 23.927], [3.075, 3.007, 22.163], [8.652, 8.259, 23.981], [4.547, 3.006, 23.554], [4.484, 1.45, 19.833], [7.21, 1.258, 22.456], [3.399, 1.258, 23.977], [9.39, 6.421, 18.272], [3.675, 8.146, 16.351], [7.212, 4.758, 22.454], [7.252, 4.192, 15.123], [5.62, 6.362, 19.833], [0.316, 9.964, 19.83], [0.544, 10.006, 21.965], [7.017, 4.704, 20.325], [0.544, 6.508, 21.965], [8.653, 4.76, 23.979], [8.183, 8.142, 18.464], [7.208, 8.259, 22.457], [1.962, 4.756, 22.449], [6.912, 2.993, 18.18], [2.977, 4.898, 18.534], [2.999, 1.117, 18.489], [9.747, 1.26, 19.91], [4.544, 10.007, 23.555], [1.66, 8.286, 20.179], [3.988, 6.851, 18.897], [1.73, 4.748, 20.321], [8.35, 4.743, 18.728], [1.961, 1.258, 22.448], [9.797, 6.508, 23.551], [8.183, 8.224, 16.441], [5.841, 4.757, 23.924], [6.9, 6.361, 18.322], [4.544, 6.506, 23.554], [5.796, 3.006, 21.97], [8.43, 1.298, 18.358], [9.579, 8.223, 20.049], [6.92, 10.142, 18.257], [3.399, 8.257, 23.976], [4.095, 9.657, 18.739], [0.592, 1.258, 23.919], [7.019, 1.281, 20.301], [9.442, 9.881, 18.223], [1.728, 1.21, 20.309], [0.469, 3.008, 19.825], [3.072, 10.008, 22.164], [8.321, 10.008, 22.168], [5.84, 8.257, 23.929], [4.22, 4.41, 17.055], [5.31, 3.078, 15.809], [4.271, 1.375, 16.946], [6.748, 1.255, 14.926], [2.251, 2.752, 11.88], [2.038, 2.985, 18.41], [1.609, 6.349, 18.306], [1.678, 1.011, 13.074], [6.875, 7.83, 13.71], [10.115, 9.629, 15.857], [9.905, 7.888, 14.206], [5.384, 9.911, 13.601], [9.531, 3.154, 18.291], [8.356, 6.352, 14.608], [2.309, 7.57, 14.666], [5.555, 9.665, 16.248], [9.69, 0.455, 14.0], [10.223, 2.941, 12.433], [8.862, 9.178, 12.34], [9.037, 1.301, 16.459], [9.014, 2.525, 14.495], [1.658, 9.761, 14.53]]}, "structure_after_r2SCAN": {"cell_angstrom": [10.5, 10.5, 29.0], "elements": "O O O Si O Si Si Si Si O O O Si O O Si O O Si O Si O O Si O Si O Si O Si O O O O O Si O O Si O Si O O O O O O Si O O O O O O O Si O Si Si Si Si O Si O O O O O Si O O O O Hf O Hf Hf O O O O O O O O O Hf Hf O O O Hf O Hf O O O O Hf O Hf O O O Hf O Hf Hf O O O O Hf Hf Hf O Hf Hf O Hf O O O Hf Hf Hf O O O Hf O Hf O O O O O O O O Hf O O O O Th O O O O O Th O Th O O O Th Th Sr O O Sr O Th O", "tags": "1010011110010111110000110000100011111101010100100001000111101011010101002212212212222111212111222221221121112122122111121111221212211121211112221111111111111111111111", "positions_angstrom": [[3.137, 5.666, 9.465], [8.64, 5.703, 7.3], [4.434, 0.171, 9.429], [5.654, 4.928, 6.49], [6.681, 10.021, 8.599], [5.763, 0.822, 8.833], [1.161, 3.728, 11.827], [1.336, 4.313, 14.566], [1.752, 4.914, 9.027], [6.353, 4.644, 7.936], [8.553, 8.902, 7.181], [1.49, 4.873, 12.989], [1.719, 0.686, 8.281], [0.261, 0.065, 11.428], [10.146, 4.516, 19.991], [10.128, 0.771, 10.144], [6.346, 1.891, 9.893], [2.1, 9.889, 9.104], [2.967, 1.622, 5.712], [2.766, 3.223, 5.401], [8.082, 9.222, 8.679], [2.188, 3.916, 7.77], [7.776, 7.855, 9.522], [3.32, 9.758, 10.183], [8.873, 7.211, 5.153], [7.969, 4.474, 8.147], [9.904, 9.843, 5.14], [2.728, 4.519, 6.354], [8.68, 5.715, 12.272], [0.227, 0.651, 5.682], [0.451, 7.987, 6.522], [4.494, 1.259, 5.218], [7.343, 3.495, 11.755], [9.272, 9.981, 9.485], [8.422, 4.579, 9.683], [3.627, 7.133, 8.992], [0.846, 1.56, 9.382], [6.509, 5.882, 10.804], [8.563, 2.838, 5.759], [3.166, 10.235, 11.674], [8.208, 5.837, 5.729], [8.912, 1.808, 10.395], [2.876, 1.287, 7.306], [7.195, 0.924, 12.192], [8.455, 3.114, 7.372], [5.592, 3.574, 5.624], [10.262, 4.629, 14.98], [9.53, 8.482, 5.968], [0.432, 0.506, 7.297], [6.58, 5.996, 5.682], [1.726, 0.815, 5.019], [3.411, 8.143, 10.23], [4.114, 5.325, 6.616], [0.811, 6.047, 8.308], [7.326, 1.817, 5.343], [6.333, 7.32, 10.097], [4.946, 1.917, 13.606], [6.112, 0.837, 13.436], [5.771, 8.27, 12.903], [1.43, 6.865, 7.056], [7.462, 2.052, 11.027], [1.761, 5.754, 5.905], [7.807, 4.957, 11.164], [0.991, 4.376, 10.33], [8.563, 4.352, 5.073], [5.263, 7.211, 8.872], [5.712, 1.647, 7.457], [4.509, 7.394, 13.293], [5.797, 2.002, 5.886], [6.024, 8.405, 11.286], [2.737, 7.598, 7.687], [9.898, 2.016, 5.378], [8.776, 2.756, 21.961], [10.25, 9.755, 23.345], [1.364, 2.682, 14.686], [10.252, 2.755, 23.345], [2.412, 8.005, 22.242], [7.069, 8.017, 19.955], [1.046, 4.503, 23.713], [3.526, 6.255, 21.958], [1.991, 9.951, 17.954], [6.247, 6.257, 21.764], [9.105, 1.006, 23.774], [3.853, 4.505, 23.772], [8.774, 6.258, 21.962], [2.399, 5.209, 15.353], [6.205, 2.744, 19.683], [3.006, 7.995, 17.842], [1.045, 8.006, 23.716], [1.455, 7.897, 16.434], [6.246, 9.755, 21.764], [6.09, 9.924, 19.631], [4.934, 4.302, 19.678], [0.734, 6.282, 19.654], [0.999, 2.754, 21.757], [6.294, 1.005, 23.721], [3.528, 2.755, 21.957], [9.105, 8.007, 23.774], [5.0, 2.754, 23.348], [4.925, 1.219, 19.6], [7.663, 1.006, 22.249], [3.852, 1.006, 23.771], [9.806, 6.194, 18.088], [4.058, 7.916, 16.159], [7.664, 4.506, 22.248], [7.602, 4.041, 15.038], [6.042, 6.11, 19.624], [0.752, 9.728, 19.634], [0.996, 9.754, 21.758], [7.467, 4.454, 20.122], [0.997, 6.256, 21.759], [9.106, 4.508, 23.773], [8.598, 7.897, 18.32], [7.661, 8.007, 22.251], [2.415, 4.504, 22.242], [7.332, 2.753, 17.991], [3.392, 4.682, 18.358], [3.415, 0.878, 18.28], [10.189, 1.027, 19.746], [4.996, 9.755, 23.348], [2.094, 8.056, 19.988], [4.405, 6.637, 18.737], [2.163, 4.512, 20.136], [8.788, 4.496, 18.518], [2.414, 1.006, 22.242], [10.25, 6.256, 23.345], [8.539, 8.009, 16.288], [6.294, 4.505, 23.718], [7.316, 6.103, 18.118], [4.997, 6.254, 23.348], [6.249, 2.754, 21.764], [8.82, 1.052, 18.229], [10.012, 7.973, 19.885], [7.304, 9.926, 18.068], [3.852, 8.005, 23.77], [4.496, 9.433, 18.541], [1.045, 1.006, 23.713], [7.45, 1.04, 20.108], [9.828, 9.639, 18.086], [2.175, 0.955, 20.112], [0.903, 2.766, 19.618], [3.524, 9.756, 21.958], [8.774, 9.756, 21.961], [6.293, 8.005, 23.723], [4.685, 4.272, 16.942], [5.657, 2.919, 15.631], [4.632, 1.172, 16.72], [7.044, 1.077, 14.772], [2.373, 2.68, 11.798], [2.468, 2.757, 18.227], [2.024, 6.123, 18.121], [1.841, 0.905, 12.996], [7.164, 7.83, 13.623], [10.485, 9.444, 15.707], [10.22, 7.721, 14.059], [5.55, 9.81, 13.493], [9.964, 2.903, 18.107], [8.638, 6.237, 14.558], [2.607, 7.367, 14.507], [5.955, 9.435, 16.061], [10.053, 0.33, 13.915], [10.361, 2.926, 12.427], [9.149, 8.937, 12.162], [9.366, 1.063, 16.334], [9.304, 2.385, 14.452], [1.976, 9.581, 14.413]]}, "run_times": ["melt and quench of 2 cells with the learned potential PET-MAD, 64 runs (166 atoms): 2,112 to 5,669 s each on 4 vCPUs (AMD EPYC, Intel Xeon).", "r²SCAN relaxation, 128 runs (166 atoms): 172 to 1,540 s each on 16 vCPUs (AMD EPYC, Intel Xeon).", "HSE06 single point, 4 runs (166 atoms): 456 to 964 s each on 16 vCPUs (AMD EPYC, Intel Xeon)."]}